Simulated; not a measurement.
{"film": "amorphous InGaZnO₄ of low density (4.75 g/cm³)", "defect": "one added F", "series": "Added F atoms in amorphous InGaZnO₄ of low density (4.75 g/cm³), from site to site", "method": "Plane-wave PAW DFT in our DFT code, at the one k-point (¼, ¼, ¼) and at the film's own fixed lattice. r²SCAN found the structures, with the middle of a smooth cutoff at 330 eV in the searches and then at 540 eV. HSE06, DD-PBE0 and HISS are single points at those structures, at 510 eV. DD-PBE0 has 1/ε∞ = 0.337 of exact exchange, by the film's calculated ε∞, and HISS is a double range-separated hybrid. An even number of electrons was relaxed without spin, and then tested for a lower magnetic state in r²SCAN, but not in the hybrids. \"HSE06, relaxed\" is no single point, but has each structure converged again in HSE06. At each charge DFT relaxed starting structures about the site. Where a first round of those gave a form of the wanted sort, with an even number of electrons, a learned potential proposed more. The lowest form of that sort was taken, which needn't be the lowest in the cell. Where hops were searched, it then settled, step by step, into any lower minimum that it reaches with its charge kept, either over less than 0.2 eV or, if that minimum is no hop away, by a way no higher than its lowest hop. The film wasn't annealed about it. Only the ion F⁻ was searched, between the film's atoms or in the place of an O that it pushes out. The first starts lay within about 3.5 Å of the chosen O, and were followed wherever they relaxed to. A formation energy has the Fermi level at the same method's conduction edge, counts F from ½F₂ at rest, and has Kumagai and Oba's correction for a charge's images. The edges are from a 2×2×2 mesh through Γ. Electrons that spread over more than a quarter of the atoms are the band's, and give no value. Atoms' charges and spins, lengths and harmonic wavenumbers are r²SCAN's, the last with all but the defect's own atoms held. A free energy adds the ideal gases, those atoms' modes and an O₂'s spin states, less the chosen O's three modes for each O of the film that those atoms include or replace, and no other change in the film's vibrations or edges. To see whether the glass itself had relaxed, each of r²SCAN's forms was undone and relaxed, which can miss a gain. A form one hop away wasn't, and may include one. It's the end of a hop that was recorded, and others may end lower. In, Ga and Zn count as bonded to O, F or N within 2.65, 2.35 and 2.5 Å, and to Cl within 0.35 more. Two anions are bonded within 2.1 Å, or 2.3 with Cl. A metal's count of O leaves out an added O₂. Its bond to O is broken or made if it passes that length by 0.15 Å on both sides. Coordinates are in Å from the middle of the defect's anions, or from the O that has most of a lone hole, as are a form's distances to the chosen site and to other forms. The film's change leaves out any atom that is added or taken out, with its bonds.", "film's_making": "The film is modelled by 8 cubic, periodic and stoichiometric cells of 168 atoms, with no surface and no hydrogen of their own. A learned potential cooled each from a melt, at 10 K/ps from 1,900 to 700 K, in a swollen box that it then released, which left it less dense, with wider voids. r²SCAN relaxed the cells to zero pressure, though a cube keeps a shear stress of about 1 GPa, and aged them: it put a vacancy (neutral, and +2) or a proton at each O, or a hydride beside each metal atom, relaxed, undid that and relaxed again, and kept any form that was over 0.04 eV lower with no O–O or metal–metal bond. A wider search can still find lower ones. A sputtered or ALD film isn't made so, and its structure may differ.", "known_errors": "At 30 sites of ten such defects in three compositions, r²SCAN's search was repeated with up to twice the starts and other random shakes. Of their 55 forms, 51 kept their energy within 0.05 eV. The other four differed by 0.3 to 0.5 eV (20 to 35% of r²SCAN's mean gap), two each way, so a search can miss a lower form. In cells four times as large, relaxed again in r²SCAN at the lower cutoff and with no new search, 55 formation energies moved by 0.13 eV, and 39 levels by 0.12 (root mean squares; both about 9% of that gap). Those of charged added O, of two holes and of two trapped electrons moved by up to 0.5. At the same structures, 16 r²SCAN levels differed in VASP by 0.04 eV, and 47 formation energies by 0.08 (root mean squares; 3 and 6% of that gap).", "lab_check": "No energy or level of this defect in an amorphous film was compared with a measurement, so those and their trends with composition are unchecked. In crystals, the enthalpies of making ZnF₂ and GaF₃ from their metals' oxides and F₂, with O₂ given off, were compared with measured ones, at 298 K and with r²SCAN's harmonic modes. HSE06's were 2.5% off (0.05 eV for each F; a root mean square), within our bar of 0.2 eV, r²SCAN's and DD-PBE0's 3%, and HISS's 6%. HSE06's gap of amorphous InGaZnO₄ is 21% under measured ones, and DD-PBE0's and HISS's are 8 to 9% over.", "cell": {"atoms": "In24 Ga24 Zn24 O96", "side_Å": 13.98, "film's_density_g/cm³": 4.75}, "site": "cell 8, site 141, an O that was chosen at random, apart from its cell's others", "cell's_gap_eV": {"r²SCAN": 1.48, "HSE06": 2.58, "DD-PBE0": 4.12, "HISS": 3.45, "HSE06, relaxed": 2.63}, "calculated_static_permittivity_in_the_correction": 8.0, "charges": [{"charge": "−1", "starting_structures": "45", "it_is": "a fluoride ion", "its_anions": [{"atom": "F", "its_metals_(and_how_many_O_each_has)": "Zn at 2.00 Å (3 O), Zn at 2.07 Å (3 O)", "Bader_charge_e": -0.81}], "from_the_chosen_site_Å": 5.95, "film's_change": {"furthest_move": "O by 0.67 Å", "move_over_0.5_Å": "1 O and 2 Zn", "bonds_broken": "1 Zn–O"}, "atoms_within_3.5_Å_xyz": "F 0.00 0.00 0.00; Zn 1.33 -1.31 -0.71; Zn -0.62 1.45 -1.34; In -0.20 0.41 2.71; O -2.65 -0.62 0.48; O 0.68 2.06 1.80; In -1.55 -2.35 0.83; O -1.47 0.29 -2.54; O 0.40 -2.94 0.21; O 2.75 -1.08 0.54; O -0.49 -1.66 2.49; Zn -2.61 -0.75 -1.45; O -2.04 2.36 -0.13; O 1.26 -1.31 -2.57; O 0.65 2.79 -1.37; Ga -2.88 1.11 1.05; Zn 1.25 -2.35 2.08; Ga -0.16 -0.56 -3.41", "its_own_atoms'_wavenumbers_cm⁻¹": [356, 244, 189], "formation_energy_eV": {"r²SCAN": -3.34, "HSE06": -3.32, "DD-PBE0": -4.0, "HISS": -3.85, "HSE06, relaxed": -3.35}, "of_which_the_images'_correction_in_r²SCAN_eV": 0.17, "to_add_for_a_free_energy_eV": {"against": "1 bar of F₂", "100 °C": 0.32}}], "note_on_the_runs": "A run of rough relaxations has up to four, with the time of all and the steps of the longest.", "run_times": ["rough r²SCAN relaxations of a search, in our DFT code, 13 runs (168 to 169 atoms): 100 to 1,657 s each on 4 vCPUs (AMD EPYC, Intel Xeon).", "relaxations with a learned potential, and not DFT (169 atoms): 6 s on one shared H100.", "r²SCAN relaxation and single point, in our DFT code, 2 runs (168 to 169 atoms): 263 to 729 s each on 8 vCPUs (AMD EPYC, Intel Xeon).", "single points in HSE06, DD-PBE0, HISS, with the search for lower states, in our DFT code (169 atoms): 47 s on one H100.", "HSE06 relaxation and single point, in our DFT code (169 atoms): 24 s on one H100.", "r²SCAN force constants by finite differences, in our DFT code, 2 runs (168 to 169 atoms): 303 to 375 s each on 8 vCPUs (AMD EPYC, Intel Xeon).", "the molecule F₂ in each method, with its modes, in our DFT code (2 atoms): 210 s on 8 vCPUs (Intel Xeon).", "rough r²SCAN relaxations of a search, in our DFT code (168 atoms): 61 s on 8 vCPUs (AMD EPYC).", "single points in HSE06, DD-PBE0, HISS, with the search for lower states, in our DFT code (168 atoms): 52 s on one H200.", "HSE06 relaxation and single point, in our DFT code (168 atoms): 23 s on one H200.", "single points in r²SCAN, HSE06, DD-PBE0, HISS, with the search for lower states, in our DFT code (168 atoms): 151 s on one H200.", "single points in HSE06, with the search for lower states, in our DFT code (168 atoms): 49 s on one H200."]}